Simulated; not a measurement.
{"formula": "LuSBr", "space_group": "Pmmn", "property": "relaxed structure and formation energy", "method": {"name": "r²SCAN+rVV10", "program": "dft", "known_error": "On layered crystals in our tests, it missed measured formation enthalpies by 0.08 eV per atom and volumes by 1.9% on average. Its competing phases and elements may have used any of our builds. Put on one zero, their energies agreed within 0.13 meV per atom in nine of ten, but about one magnetic run in fifty ended in another state."}, "notes": ["A learned potential took the relaxation's first steps, and DFT finished it. No distortion of lower symmetry was looked for, except any that an order of spins or orbitals brings, so the crystal may be unstable against one.", "The hull is built from a list of measured and predicted phases of these elements, in the same method. Most of those were relaxed by a learned potential and then loosely by DFT, which in a few left the potential's cell as it was.", "The gap in r²SCAN+rVV10 is typically 20 to 30% too narrow, by our tests."], "caution": "Some of these results are doubtful; see the notes after them.", "values": {"formation_energy_eV_per_atom": -2.229, "energy_above_hull_meV_per_atom": 0, "cohesive_energy_eV_per_atom": 5.28, "band_gap_eV": 3.11, "gap_is_direct": true, "least_direct_gap_eV": 3.11, "density_g_per_cm3": 5.77, "volume_Å3_per_atom": 27.52, "magnetic_order": "none", "dimensions_of_bonding": 2, "is_polar": false, "nearest_neighbours_Å": {"Lu–S": 2.65, "Lu–Br": 2.75}, "neighbours": {"Lu": "4 S (2 at 2.65 and 2 at 2.68 Å) and 2 Br at 2.75 Å [LuS₄Br₂ octahedron, angles 85 to 95°]", "S": "4 Lu (2 at 2.65 and 2 at 2.68 Å)", "Br": "2 Lu at 2.75 Å (91° apart)"}, "shortest_distances_of_other_pairs_Å": {"Lu–Lu": 3.93}, "lowest_mixture_of_other_formulas": [{"formula": "Lu2S3", "space_group": "Fddd", "share_of_atoms": 0.556, "formation_energy_eV_per_atom": -2.335, "structure_is_by_analogy": true}, {"formula": "LuBr3", "space_group": "C2/m", "share_of_atoms": 0.444, "formation_energy_eV_per_atom": -2.062, "structure_is_by_analogy": true}], "energy_above_that_mixture_meV_per_atom": -16}, "measured": ["Measured: density 5.67 g/cm³ (FeOCl type, X-ray density)."], "structure": {"origin_choice": 2, "cell": {"a": 3.928, "b": 5.26, "c": 7.991}, "sites": [["Lu", "2a", 0.25, 0.25, 0.1355], ["S", "2b", 0.25, 0.75, 0.0922], ["Br", "2b", 0.25, 0.75, 0.6246]], "relaxed_in": "r²SCAN+rVV10", "before_relaxation": {"source": "a calculated one from the Materials Project", "space_group": "Pmmn", "origin_choice": 2, "cell": {"a": 3.941, "b": 5.252, "c": 8.213}, "sites": [["Lu", "2a", 0.25, 0.25, 0.1336], ["S", "2b", 0.25, 0.75, 0.0869], ["Br", "2b", 0.25, 0.75, 0.6336]]}}, "notes_on_the_results": {"notes": ["Through its 4 S and 2 Br, Lu shares edges with 6 Lu, and corners with 2 Lu (Lu–S–Lu 165°).", "The strongest bonds, judged by their lengths, form layers, and the shortest contact between those is Br–Br at 3.84 Å.", "The formation energy is relative to hcp Lu (ferromagnetic in r²SCAN+rVV10, unlike the real metal; the moments lower that metal by about 25 meV per Lu atom), orthorhombic S₈ and solid Br₂.", "Learned potentials relaxed some other structures of this formula and put them higher, and DFT didn't calculate them, so one may still be lower.", "No moments survive from a start with parallel spins.", "The band gap is direct, at Γ."]}, "run_times": {"relaxation_and_ground_state": ["r²SCAN+rVV10 single point (6 atoms, 48 k-points, spin-polarised): 8 s on 4 vCPUs (AMD EPYC).", "r²SCAN+rVV10 relaxation (6 atoms, 48 k-points, 7 steps): 15 s on 4 vCPUs (AMD EPYC).", "r²SCAN+rVV10 relaxation (6 atoms, 240 k-points, 2 steps): 5 s on 16 vCPUs (AMD EPYC).", "r²SCAN+rVV10 single point with band energies, 2 runs (6 atoms, 48 k-points): 7 s (bands at 19 k-points) and 12 s (bands at 87 k-points) on 4 vCPUs (AMD EPYC).", "Together these used 4.1 vCPU-minutes."]}}